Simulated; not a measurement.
{"formula": "Li3Cr2TiSe6", "space_group": "C2/m", "property": "orbital make-up of the electronic states", "method": {"name": "r²SCAN, with Löwdin's projections of the states", "program": "our DFT code", "known_error": "In our tests on 61 crystals, our DFT code and VASP agreed within 0.05 eV on a centre and 1 point on a share nine times in ten, but another choice of orbitals often changes a share by 10 to 60% of itself, and typically moves a centre by 0.1 eV, or by 0.3 for an early metal's d and 0.7 for a metal's p."}, "notes": ["Our DFT code projects the states on free atoms' orbitals, made orthogonal by Löwdin's method, and our own script averages over energy, so counts and shares are approximate.", "A shell's centre is the mean energy of the middle 80% of its filled states, over all its element's atoms, and its marks are the means around their 10% and 90% points. Its count includes its share of the bonds, so a formally empty shell has one too.", "Energies are from the valence-band top, and states are counted down to −17 eV. A shell may have gaps between its marks, so its centre is a mean and needn't be a level. Weight in a distant band can pull a mark far out, and the centre too.", "The shares of the highest filled and the lowest empty state are means over any states that are degenerate with them. Those within 0.3 eV can differ, since a flatter band nearby can outweigh that state.", "The rest of the states lies in shells that aren't named, such as most elements' outer s, or in no orbital, as between the atoms. Most metals' empty p shells aren't projected on, so their neighbours' counts and shares take in part of that weight.", "These states are calculated without spin–orbit coupling, which would split Se 4p.", "The remaining notes are on the crystal's structure and ground state.", "r²SCAN can choose the wrong magnetic order, or give one to a crystal that really has none."], "caution": "The crystal's structure or ground state is in some doubt; see the notes after the results.", "structure": {"cell": {"a": 6.379, "b": 11.249, "c": 6.658, "beta": 108.73}, "sites": [["Li", "2a", 0, 0, 0], ["Li", "4g", 0, 0.3295, 0], ["Cr", "4h", 0, 0.1658, 0.5], ["Ti", "2d", 0, 0.5, 0.5], ["Se", "4i", 0.2384, 0, 0.7306], ["Se", "8j", 0.2434, 0.3285, 0.7269]], "relaxed_in": "r²SCAN", "starting_structure": "a calculated one from the Alexandria database"}, "values": {"filled_shells": {"Cr 3d": {"electrons_per_atom": 4.7, "centre_eV": -2.85, "lower_mark_eV": -5.2, "upper_mark_eV": -1.6}, "Ti 3d": {"electrons_per_atom": 2.6, "centre_eV": -2.41, "lower_mark_eV": -6.5, "upper_mark_eV": -0.1}, "Se 4p": {"electrons_per_atom": 4.9, "centre_eV": -3.42, "lower_mark_eV": -5.2, "upper_mark_eV": -1.7}}, "shares_within_0.3_eV_of_the_valence_band_top_percent": {"Ti 3d": 74, "Se 4p": 15, "Cr 3d": 8, "the rest": 3}, "shares_within_0.3_eV_of_the_conduction_band_bottom_percent": {"Ti 3d": 41, "Cr 3d": 31, "Se 4p": 20, "the rest": 7}, "shares_of_the_highest_filled_state_percent": {"Ti 3d": 71, "Se 4p": 21, "Cr 3d": 6, "the rest": 2}, "shares_of_the_lowest_empty_state_percent": {"Cr 3d": 46, "Ti 3d": 29, "Se 4p": 14, "the rest": 11}, "other_spins_edge_below_the_valence_band_top_eV": 0.74, "other_spins_edge_above_the_conduction_band_bottom_eV": 0.25, "top_and_bottom_have_opposite_spins": false}, "ground_state": {"method": "r²SCAN", "program": "our DFT code", "energy_above_hull_meV_per_atom": 30, "magnetic_order": "ferromagnetic", "kind_of_order_is_decided_in_this_method": false}, "notes_on_the_results": {"notes": ["The remaining notes are on the crystal's structure and ground state.", "The magnetic order is undecided, since the lowest states are too close to rank with confidence.", "The gap depends on the order: in r²SCAN and on the same k-points, another state, with opposed spins and no net moment, has a gap that is 0.06 eV wider.", "Without a U, the gap in r²SCAN of a compound with moments on an open d shell can be several times too narrow."]}, "run_times": {"this_property": ["Our DFT code, r²SCAN single point with density of states (12 atoms, 180 k-points, 1,089-point k-mesh for the density of states, spin-polarised): 92 s on 16 vCPUs (Intel Xeon)."]}}